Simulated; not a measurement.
{"formula": "GdPdTl", "space_group": "P-62m", "property": "electric field gradients and quadrupole couplings", "method": {"name": "r²SCAN", "program": "our DFT code", "known_error": "In our tests on 74 crystals, none a known magnet or with a U, 83 quadrupole couplings lay typically 10% from the measured ones, but small ones can be far off, and in four salts with nearly degenerate d orbitals Fe's Mössbauer splittings were mostly 1.6 to 3 times too large."}, "notes": ["The gradients are for atoms at rest. Vzz is the tensor's principal value of largest size. A coupling is the size of eQVzz/h, for the isotope's tabulated quadrupole moment Q (Stone, IAEA, INDC(NDS)-0833, 2021). A site's number counts its element's sites in the structure's order.", "Spin–orbit coupling is left out, which can move the gradients at and beside Gd and Tl. In our tests it moved some heavy elements' by next to nothing, and Bi's in Bi₂Se₃ by over half.", "The gradient at Gd is less sure than the known error says: in our tests on three metals, Gd's was 0.4 to 1.6 times the measured one.", "We haven't compared a gradient at Tl with measurement, so the known error doesn't cover it.", "The gradients are those of the magnetic state, whose order, uneven filling of the orbitals or slight distortion can give a site a gradient or an asymmetry that the structure's symmetry forbids. Where it makes a site's atoms differ, the largest is given. An NQR line leaves out the hyperfine field of that order, which would split it.", "The remaining notes are on the crystal's structure and ground state.", "r²SCAN can choose the wrong magnetic order in a metal."], "caution": "Some of these results are doubtful; see the notes after them.", "values": {"sites": {"Gd": {"Vzz_1e21_V_per_m2": 3.02, "asymmetry": 0.72, "Vzz_axis": "at right angles to c (towards a neighbouring Pd)", "isotope": "155Gd", "quadrupole_coupling_size_MHz": 92.8, "highest_NQR_line_MHz": 50.2}, "Pd1": {"Vzz_1e21_V_per_m2": 3.3, "asymmetry": 0.0, "isotope": "105Pd", "quadrupole_coupling_size_MHz": 52.6, "highest_NQR_line_MHz": 15.8}, "Pd2": {"Vzz_1e21_V_per_m2": 12.5, "asymmetry": 0.0, "isotope": "105Pd", "quadrupole_coupling_size_MHz": 199, "highest_NQR_line_MHz": 59.7}, "Tl": {"Vzz_1e21_V_per_m2": -11.9, "asymmetry": 0.2}}}, "structure": {"cell": {"a": 7.795, "c": 3.869}, "sites": [["Gd", "3f", 0.4042, 0, 0], ["Pd", "1a", 0, 0, 0], ["Pd", "2d", "1/3", "2/3", 0.5], ["Tl", "3g", 0.7359, 0, 0.5]], "relaxed_in": "r²SCAN", "starting_structure": "a measured one from the Crystallography Open Database"}, "ground_state": {"method": "r²SCAN", "program": "our DFT code", "energy_above_hull_meV_per_atom": 0, "magnetic_order": "ferromagnetic"}, "notes_on_the_results": {"notes": ["The gradient at Pd1 and Pd2 is what is left of large parts that cancel. In our repeats of gradients over 0.3 × 10²¹ V/m² that passed our other checks, our DFT code's and VASP's sizes differed by over a quarter at 3 of 36 sites of Pd and 12 of 55 of Pt.", "At Pd1, Pd2 and Tl, a coarser mesh of k-points may change the gradient by up to a quarter, or by 0.04 × 10²¹ V/m² where it is small."]}, "run_times": {"this_property": ["Our DFT code, r²SCAN single point with electric field gradients, 2 runs (9 atoms, spin-polarised): 97 s (1,088 k-points) and 3.1 min (2,541 k-points) on 16 vCPUs (AMD EPYC)."]}}